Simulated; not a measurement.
{"formula": "MgHf5Pd6", "space_group": "Immm", "property": "electric field gradients and quadrupole couplings", "method": {"name": "r²SCAN", "program": "our DFT code", "known_error": "In our tests on 74 crystals, 83 quadrupole couplings of various elements lay typically 10% from the measured ones, and within 25% four times in five, though small ones can be far off."}, "notes": ["The gradients are for atoms at rest. Vzz is the tensor's principal value of largest size. A coupling is the size of eQVzz/h, for the isotope's tabulated quadrupole moment Q (Stone, IAEA, INDC(NDS)-0833, 2021). A site's number counts its element's sites in the structure's order.", "Spin–orbit coupling is left out, which can move the gradients at and beside Hf. In our tests it moved some heavy elements' by next to nothing, and Bi's in Bi₂Se₃ by over half."], "caution": "Some of these results are doubtful; see the notes after them.", "structure": {"cell": {"a": 4.646, "b": 6.626, "c": 14.093}, "sites": [["Mg", "2a", 0, 0, 0], ["Hf", "2d", 0.5, 0, 0.5], ["Hf", "4i", 0, 0, 0.3331], ["Hf", "4j", 0.5, 0, 0.1579], ["Pd", "4h", 0, 0.2308, 0.5], ["Pd", "8l", 0, 0.263, 0.1794]], "relaxed_in": "r²SCAN", "starting_structure": "a calculated one from the Alexandria database"}, "values": {"sites": {"Mg": {"Vzz_1e21_V_per_m2": -0.44, "asymmetry": 0.57, "Vzz_axis": "along a", "isotope": "25Mg", "quadrupole_coupling_size_MHz": 2.13, "highest_NQR_line_MHz": 0.605}, "Hf1": {"Vzz_1e21_V_per_m2": -12.1, "asymmetry": 0.62, "isotope": "177Hf", "quadrupole_coupling_size_MHz": 988, "highest_NQR_line_MHz": 203}, "Hf2": {"Vzz_1e21_V_per_m2": -0.91, "asymmetry": 0.73, "isotope": "177Hf", "quadrupole_coupling_size_MHz": 74.2, "highest_NQR_line_MHz": 15.0}, "Hf3": {"Vzz_1e21_V_per_m2": 8.1, "asymmetry": 0.1, "isotope": "177Hf", "quadrupole_coupling_size_MHz": 660, "highest_NQR_line_MHz": 141}, "Pd1": {"Vzz_1e21_V_per_m2": -2.86, "asymmetry": 0.29, "isotope": "105Pd", "quadrupole_coupling_size_MHz": 45.6, "highest_NQR_line_MHz": 13.5}, "Pd2": {"Vzz_1e21_V_per_m2": 2.76, "asymmetry": 0.11, "isotope": "105Pd", "quadrupole_coupling_size_MHz": 44.0, "highest_NQR_line_MHz": 13.2}}}, "ground_state": {"method": "r²SCAN", "program": "our DFT code", "energy_above_hull_meV_per_atom": 59, "magnetic_order": "none"}, "notes_on_the_results": {"notes": ["The gradient at Pd1 and Pd2 is what is left of large parts that cancel. In our repeats of gradients over 0.3 × 10²¹ V/m² that passed our other checks, our DFT code's and VASP's sizes differed by over a quarter at 3 of 36 sites of Pd and 12 of 55 of Pt.", "At Hf1, Hf2, Hf3, Pd1 and Pd2, a coarser mesh of k-points may change the gradient by up to a quarter, or by 0.04 × 10²¹ V/m² where it is small."]}, "run_times": {"this_property": ["Our DFT code, r²SCAN single point with electric field gradients, 2 runs (12 atoms): 13 s (432 k-points) and 38 s (960 k-points) on 16 vCPUs."]}}